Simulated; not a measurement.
{"formula": "CsLaZnSe3", "space_group": "Cmcm", "property": "electric field gradients and quadrupole couplings", "method": {"name": "r²SCAN+rVV10", "program": "dft", "known_error": "In our tests on 74 crystals, 83 quadrupole couplings of various elements lay typically 10% from the measured ones, and within 25% four times in five, though small ones can be far off."}, "notes": ["The gradients are for atoms at rest. Vzz is the tensor's principal value of largest size. A coupling is the size of eQVzz/h, for the isotope's tabulated quadrupole moment Q (Stone, IAEA, INDC(NDS)-0833, 2021). A site's number counts its element's sites in the structure's order.", "The remaining notes are on the crystal's structure and ground state.", "The gap in r²SCAN+rVV10 is typically 20 to 30% too narrow, by our tests."], "caution": "Some of these results are doubtful; see the notes after them.", "values": {"sites": {"Cs": {"Vzz_1e21_V_per_m2": 3.08, "asymmetry": 0.92, "isotope": "133Cs", "quadrupole_coupling_size_MHz": 0.255, "highest_NQR_line_MHz": 0.05}, "La": {"Vzz_1e21_V_per_m2": 5.36, "asymmetry": 0.13, "Vzz_axis": "at 29° to its shortest bond (to Se)", "isotope": "139La", "quadrupole_coupling_size_MHz": 26.7, "highest_NQR_line_MHz": 5.71}, "Zn": {"Vzz_1e21_V_per_m2": -4.67, "asymmetry": 0.12, "isotope": "67Zn", "quadrupole_coupling_size_MHz": 13.8, "highest_NQR_line_MHz": 4.12}, "Se1": {"Vzz_1e21_V_per_m2": 15.2, "asymmetry": 0.72}, "Se2": {"Vzz_1e21_V_per_m2": 18.2, "asymmetry": 0.11}}}, "structure": {"cell": {"a": 4.309, "b": 15.659, "c": 11.445}, "sites": [["Cs", "4c", 0, 0.2603, 0.25], ["La", "4a", 0, 0, 0], ["Zn", "4c", 0, 0.5414, 0.25], ["Se", "4c", 0, 0.9464, 0.25], ["Se", "8f", 0, 0.377, 0.5695]], "relaxed_in": "r²SCAN+rVV10", "starting_structure": "a calculated one from the Open Quantum Materials Database"}, "ground_state": {"method": "r²SCAN+rVV10", "program": "dft", "energy_above_hull_meV_per_atom": 0, "magnetic_order": "none"}, "notes_on_the_results": {"notes": ["Among the atoms of La, Vzz lies along 2 different directions.", "Where the asymmetry is near 1, Vzz's sign and axis say little."]}, "run_times": {"this_property": ["r²SCAN+rVV10 single point with electric field gradients (12 atoms, 120 k-points): 57 s on 4 vCPUs (Intel Xeon)."]}}